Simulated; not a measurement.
{"fragment": "CH3CN", "formula": "C2H3N", "face": "Ni(111)", "about": "Part of a network of reactions for the thermal atomic layer deposition of Ni on itself. The slab was cut from the crystal at rev-vdW-DF2's lattice (a = 3.497 Å), and is 6.1 Å thick, with its lowest 50% of atoms held. It's a magnet in rev-vdW-DF2, with up to 0.7 μB on an atom, and the learned potentials that proposed its structures take no spin. In rev-vdW-DF2's tests of this slab with Cl, CO and an adatom, a finer k-mesh than the energies' moved an energy of adsorption by up to 0.01 eV (0.8%), a wider cell (where the site was the same) by 0.007 eV (0.4%), and more held layers by 0.01 eV (0.6%), where the percentages are of those energies' mean size. r²SCAN+rVV10 makes the clean slab a stronger magnet than rev-vdW-DF2 does (0.81 μB an atom against 0.65), and can stand apart on it: counted from CH₄ and H₂, it puts a C atom 0.48 eV higher, against at most 0.13 on the pure metals without spin.", "method": "Plane-wave PAW DFT. rev-vdW-DF2 made the structures and vibrations, from starts that learned potentials proposed, and r²SCAN+rVV10, optB88-vdW and RPBE are single points on those structures. optB88-vdW is close kin to rev-vdW-DF2, so their agreement shows little, and RPBE has no dispersion, so it binds large fragments too weakly. A star marks what is adsorbed. Each fragment is alone in its cell on a clean face, where a film that grows is crowded and rough. Energies are electronic, with no zero-point energy unless they say so. The slab is Ni64, with its lowest 32 atoms held, in a cell of 0.85 nm² by 22.5 Å, with a dipole correction. Its k-mesh is 2×2 shifted for structures and 3×3 shifted for energies, which are extrapolated from a Gaussian smearing of 0.2 eV. Each energy had a search for lower electronic states. rev-vdW-DF2's also tested for a magnet, and the other methods have spin only where it found one. Free molecules and solids were relaxed in rev-vdW-DF2 too, in cells and meshes of their own, and each method has one cutoff for them and the slab. Atoms count as bonded within 1.22 times the sum of their covalent radii plus 0.1 Å, and hollows of different stacking aren't told apart. Wavenumbers are with the slab held still, so by the reduced mass the stretch of a bond to one of its atoms is too low, by up to about half where that atom is much the lighter.", "search": "The learned potential PET-MAD relaxed 112 starts, which were made by docking it at random sites. It then tried 64 changes to the lowest. Another learned potential relaxed 144 more starts. DFT relaxed 3 of the proposed structures.", "known_errors": ["Against 9 binding energies of H, O and small molecules on Ru, Rh and Ir, derived from measurements, the mean absolute error was 0.33 eV (29% of the mean size) in rev-vdW-DF2, 0.49 (43%) in r²SCAN+rVV10, 0.33 (29%) in optB88-vdW and 0.29 (25%) in RPBE. In rev-vdW-DF2, all of them were too strong. RPBE's error is mostly that of NH₃ and two alkanes, which it binds too weakly or not at all. In rev-vdW-DF2, 7 differences between them of over 0.2 eV (0.61 on average) were 25% off, and 100% had the right sign. So rev-vdW-DF2 missed our pass mark (0.2 eV and 25%, with differences under 50% off and 85% right in sign). Trends between faces are barely tested. No measured case had a halogen, a precursor or a large ligand, or was on Mo or a compound.", "A random 75 early fragments were searched again, about three times as hard and from another seed. In rev-vdW-DF2 that found a state over 0.1 eV lower (3% of a mean formation energy) in 6 of them, by at most 0.8 eV. The larger ones among them had had about 50 to 65 starts on PET-MAD, where later ones have 112."], "adsorption_energy_eV": {"reaction": "CH3CN(g) → CH3CN*", "rev-vdW-DF2": -1.59, "r²SCAN+rVV10": -1.79, "optB88-vdW": -1.47, "RPBE": -0.54, "range": "1.25 eV, 93% of their mean size (0.32 eV without RPBE)", "signs": "agree"}, "formation_energy_eV": {"reaction": "2 CH4(g) + NH3(g) → CH3CN* + 4 H2(g)", "rev-vdW-DF2": 1.82, "r²SCAN+rVV10": 2.05, "optB88-vdW": 1.83, "RPBE": 2.95, "range": "1.13 eV, 52% of their mean size (0.23 eV without RPBE)", "signs": "agree"}, "desorption": {"about": "Whole, by detailed balance with an ideal gas, assuming that every collision sticks with no barrier, on 15 sites a nm². It may react sooner. The adsorbate's atoms vibrate harmonically on a rigid slab, with imaginary modes and those under 50 cm⁻¹ raised to that, which understates the entropy of what is loosely bound.", "°C": [200, 300, 400], "rev-vdW-DF2_zero_point_change_on_adsorbing_eV": 0.02, "free_energy_of_adsorption_at_10_Pa_eV": {"rev-vdW-DF2": [-0.35, -0.1, 0.16], "r²SCAN+rVV10": [-0.55, -0.29, -0.04], "optB88-vdW": [-0.23, 0.03, 0.28], "RPBE": [0.7, 0.96, 1.21]}, "log10_rate_constant_per_s": {"rev-vdW-DF2": [0.4, 3.2, 5.2], "r²SCAN+rVV10": [-1.7, 1.5, 3.7], "optB88-vdW": [1.7, 4.3, 6.1], "RPBE": [11.6, 12.5, 13.1], "range": [13.3, 11.0, 9.4], "range_without_RPBE": [3.4, 2.8, 2.4]}}, "in_rev-vdW-DF2": {"bonded": "C to 3 Ni; N to 3 Ni", "bonds_to_the_slab_Å": {"C5–Ni(s)": [2.02, 2.06, 2.06], "N6–Ni(s)": [1.87, 1.94, 1.94]}, "own_bonds_Å": {"C1–H2": 1.1, "C1–H3": 1.1, "C1–H4": 1.1, "C1–C5": 1.51, "C5–N6": 1.32}, "bader_charge_e": -0.68, "bader_charges_e": {"C1": 0.04, "H2": 0.04, "H3": 0.04, "H4": 0.03, "C5": 0.28, "N6": -1.11}, "work_function_eV": {"clean": 5.33, "with_it": 4.72}, "d_band_centre_of_the_bonded_atoms_when_clean_eV": -1.46, "moment_of_the_cell_μB": {"clean": 41.45, "with_it": 40.16}, "largest_move_of_a_slab_atom_Å": 0.12, "wavenumbers_cm-1": "91 111 156 247 328 333 334 517 912 955 1028 1323 1367 1406 1420 2937 3004 3036", "poses_and_their_eV_above_it_on_the_structures_mesh": [["C to 3 Ni; N to 3 Ni", 0.0], ["C to 3 Ni; N to 3 Ni", 0.03], ["C to 3 Ni; N to 3 Ni", 0.08]], "structure_Å": "C1 0.00 0.00 2.86; H2 -0.17 0.95 3.39; H3 0.75 -0.58 3.42; H4 -0.94 -0.57 2.83; C5 0.53 0.30 1.48; N6 1.65 0.94 1.25; Ni(s) -0.75 -0.45 0.10; Ni(s) 1.72 -0.57 0.04; Ni(s) 0.38 1.75 0.04; Ni(s) 2.94 1.68 0.12"}, "run_times": ["a search for a fragment's poses with the learned potential PET-MAD (70 atoms): 341 s on 16 vCPUs (AMD EPYC).", "relaxations with a learned potential, and not DFT (70 atoms): 18 s on one shared H100.", "rev-vdW-DF2 relaxation of a slab, 4 runs (64 to 70 atoms): 78 to 607 s each on 16 vCPUs (AMD EPYC, Intel Xeon).", "rev-vdW-DF2 single point on a slab, with a search for lower electronic states, 3 runs (64 to 70 atoms): 145 to 169 s each on 16 vCPUs (AMD EPYC, Intel Xeon).", "r²SCAN+rVV10 single point on a slab, with a search for lower electronic states, 2 runs (64 to 70 atoms): 333 to 550 s each on 16 vCPUs (AMD EPYC, Intel Xeon).", "optB88-vdW single point on a slab, with a search for lower electronic states, 2 runs (64 to 70 atoms): 158 to 164 s each on 16 vCPUs (AMD EPYC).", "RPBE single point on a slab, with a search for lower electronic states, 2 runs (64 to 70 atoms): 122 to 316 s each on 16 vCPUs (AMD EPYC, Intel Xeon).", "rev-vdW-DF2 force constants of an adsorbate by finite differences in the DFT code (70 atoms): 653 s on 16 vCPUs (AMD EPYC)."]}